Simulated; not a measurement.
{"formula": "SrCa2WO6", "space_group": "R-3", "property": "spin–orbit splittings at the band edges", "method": {"name": "r²SCAN with spin–orbit coupling", "program": "dft", "known_error": "In our tests on 11 semiconductors with no atom heavier than tellurium, r²SCAN's split-off energies were typically 5% under the measured ones (in Carrier and Wei, arXiv:cond-mat/0403409), while its gaps are usually too narrow, and its spin splittings have had only one test against measurement (Sakano et al., arXiv:1205.3005)."}, "notes": ["The bands, and so the gap, were made self-consistent with spin–orbit coupling, with no atom moved.", "The crystal has an inversion, which with time reversal keeps every level twofold, so no band's spins are split.", "Coordinates of k are in the reciprocal axes of the conventional cell.", "The remaining notes are on the crystal's structure and ground state.", "In a wide-gap oxide of Ti, V, Nb, Ta, Mo or W, the gap in r²SCAN is typically 0 to 15% below the measured edge of absorption, by our tests."], "values": {"r²SCAN_gap_without_the_coupling_eV": 3.68, "r²SCAN_gap_with_the_coupling_eV": 3.62, "valence_top_at": "near k = (0.5, 0.02, 0.42)", "conduction_bottom_at": "Γ", "valence_spin_splitting_meV": 0, "valence_spin_splitting_coefficient_α_eV_Å": 0, "conduction_split_off_energy_eV": 0.47, "conduction_spin_splitting_meV": 0, "conduction_spin_splitting_coefficient_α_eV_Å": 0}, "structure": {"cell": {"a": 5.913, "c": 14.068}, "sites": [["Sr", "3a", 0, 0, 0], ["Ca", "6c", 0, 0, 0.2789], ["W", "3b", 0, 0, 0.5], ["O", "18f", 0.0137, 0.2691, 0.5814]], "relaxed_in": "r²SCAN", "starting_structure": "a calculated one from the Alexandria database"}, "ground_state": {"method": "r²SCAN", "program": "dft", "energy_above_hull_meV_per_atom": 98, "magnetic_order": "none"}, "notes_on_the_results": {"notes": ["Without the coupling, the conduction edge at Γ has three levels within 290 meV. With it, the second pair of levels there lies 180 meV higher than the first, and the third 602 meV higher. That fits one threefold level which the crystal field has split, with a split-off energy of 466 meV, though the levels' orbitals weren't examined.", "Without the coupling, the valence edge isn't a threefold level that lies clear of the other bands, so it gets no split-off energy."]}, "run_times": {"this_property": ["r²SCAN+SOC single point with band energies (10 atoms, 4×4×4 k-mesh, with a search for the band edges over many further k-points): 7 s on 16 vCPUs (AMD EPYC)."]}}